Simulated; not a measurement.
{"material": "amorphous Hf₀.₉Mg₀.₁O₁.₉ on Ge", "family": "amorphous insulators on silicon, germanium and other cubic channels", "design": {"channel": "Ge", "host": "Hf", "guest": "Mg", "share": 0.1, "nitrogen": 0}, "what": "one periodic stack of amorphous Hf₀.₉Mg₀.₁O₁.₉ and Ge(001), with two interfaces", "formula": "Hf38Mg4Ge88O96", "method": "A stack is periodic, with two abrupt interfaces on Ge(001), and has no native oxide, interlayer, hydrogen or fixed charge. The insulator has just enough extra anions to take the electrons of the faces' cut bonds. The insulator was melted and quenched between the faces by the learned potential PET-MAD, with every mass set to 25 u, under restraints that keep the channel whole, its back bonds free of anions, the anions apart and the film unpolarised. Then r²SCAN relaxed it for up to about eight steps at one k-point, with the channel's inner planes held, and lined up the two sides by the potentials at their atoms. The insulator's edges are medians over 6 cells of the glass alone, which PET-MAD quenched and r²SCAN relaxed. They are from PBE0 with 1/ε∞ of exact exchange, in one snapshot of PET-MAD's zero-point and 300 K vibrations. The channel's edges are HSE06's at r²SCAN's lattice, with the valence edge raised as spin–orbit coupling raises r²SCAN's. The code is our DFT code, but for the channel's lattice and spin–orbit shift and the glass's ε∞, which are VASP's.", "check_against_measurements": {"summary": "This method failed its check, against internal photoemission from one group on 12 channels and photoemission from seven groups on silicon. Between channels, a change in the insulator's conduction edge over the channel's valence edge was 0.68 eV off (root mean square), where 0.5 was allowed and predicting no change gives 0.70. A change of insulator was 0.69 eV off for electrons, against 0.64, and 0.87 for holes, against 0.92. Without silica, both were about twice as far off as predicting no change. Against internal photoemission, the conduction edges of insulators other than silica lay 0.5 eV too low on silicon, on average, and 0.5 eV too high on germanium. Barriers for holes were 0.7 eV too high on average, and Al₂O₃'s and HfO₂'s on silicon 0.9 to 2.3 eV too high. Nine of the alloy channels weren't compared, SiGe among them. The channel's gap, which the barrier for electrons subtracts, is unchecked, as are the density, the permittivity and the bonds.", "properties": {}}, "caveats": ["The potential feels no long-range field, and it sets where the ions near the interface end up, and so the interface's dipole. Melting eight pairs again in r²SCAN moved their mean barriers by up to 0.7 eV, and the standard errors leave that out.", "A stack has a gap if r²SCAN gives it over 0.3 eV at its one k-point. The others are averaged in, and the mean is unsound if they are the majority.", "By our own rule, a cell is partly crystallised if its cations' strongest Bragg peak is over half a perfect crystal's. Glassy ones have 0.15 to 0.4 of it, and some lie between.", "The hybrid's gaps of these glasses can miss those of real films by about 2 eV either way. Silica's is 9.9 eV against a measured 8.9 (Afanas'ev and Stesmans, 2000)."], "against_photoemission": "This very pair wasn't compared. In the check's HfO₂ on Ge, the insulator's conduction edge over the channel's valence edge is 0.52 eV above one group's measured value, and the barrier for holes is within 0.1 eV of what follows from that group's gap of the insulator. This design may miss by another amount.", "this_stack": {"electron_barrier_ev": 2.437, "hole_barrier_ev": 2.938, "r2scan_gap_at_one_k_point_ev": 0.757}, "mean_of_all_stacks": {"electron_barrier_ev": 2.635, "hole_barrier_ev": 2.74, "percent_with_a_gap": 90.0}, "partly_crystallised": false, "strongest_bragg_peak_of_the_cations": 0.298, "mean_atom_of_the_channel_faces": {"bonds_to_insulator_anions": 2.062, "bonds_to_insulator_cations": 0.062, "bonds_along_the_face": 0.0, "share_with_under_four_bonds": 0.0}, "largest_force_left_ev_angstrom": 0.043, "quench_ps": 13.8, "structure_from_learned_potential": {"lattice_angstrom": [[11.361, 0.0, 0.0], [0.0, 11.361, 0.0], [0.0, 0.0, 30.498]], "sites_fractional": [["Ge", 0.0419, 0.0278, 0.4643], ["Ge", 0.2322, 0.2454, 0.4536], ["Ge", 0.9771, 0.4673, 0.4608], ["Ge", 0.2665, 0.7768, 0.4738], ["Ge", 0.498, 0.9811, 0.4691], ["Ge", 0.775, 0.2539, 0.4706], ["Ge", 0.5522, 0.5257, 0.4781], ["Ge", 0.7419, 0.7521, 0.4585], ["Ge", 0.1125, 0.3715, 0.4092], ["Ge", 0.3857, 0.1251, 0.4211], ["Ge", 0.1416, 0.8811, 0.4188], ["Ge", 0.3808, 0.6212, 0.4308], ["Ge", 0.6343, 0.3752, 0.4247], ["Ge", 0.8801, 0.1183, 0.4212], ["Ge", 0.6165, 0.8725, 0.4144], ["Ge", 0.8796, 0.6257, 0.4191], ["Ge", 0.9901, 0.2409, 0.3692], ["Ge", 0.2601, 0.0051, 0.3721], ["Ge", 0.0067, 0.7539, 0.3746], ["Ge", 0.2538, 0.5054, 0.3756], ["Ge", 0.5064, 0.2551, 0.3754], ["Ge", 0.7496, 0.0005, 0.3736], ["Ge", 0.4896, 0.7415, 0.3738], ["Ge", 0.7523, 0.5007, 0.3737], ["Ge", 0.125, 0.125, 0.3259], ["Ge", 0.375, 0.375, 0.3259], ["Ge", 0.125, 0.625, 0.3259], ["Ge", 0.375, 0.875, 0.3259], ["Ge", 0.625, 0.125, 0.3259], ["Ge", 0.875, 0.375, 0.3259], ["Ge", 0.625, 0.625, 0.3259], ["Ge", 0.875, 0.875, 0.3259], ["Ge", 0.0, 0.0, 0.2794], ["Ge", 0.25, 0.25, 0.2794], ["Ge", 0.0, 0.5, 0.2794], ["Ge", 0.25, 0.75, 0.2794], ["Ge", 0.5, 0.0, 0.2794], ["Ge", 0.75, 0.25, 0.2794], ["Ge", 0.5, 0.5, 0.2794], ["Ge", 0.75, 0.75, 0.2794], ["Ge", 0.125, 0.375, 0.2328], ["Ge", 0.375, 0.125, 0.2328], ["Ge", 0.125, 0.875, 0.2328], ["Ge", 0.375, 0.625, 0.2328], ["Ge", 0.625, 0.375, 0.2328], ["Ge", 0.875, 0.125, 0.2328], ["Ge", 0.625, 0.875, 0.2328], ["Ge", 0.875, 0.625, 0.2328], ["Ge", 0.0, 0.25, 0.1863], ["Ge", 0.25, 0.0, 0.1863], ["Ge", 0.0, 0.75, 0.1863], ["Ge", 0.25, 0.5, 0.1863], ["Ge", 0.5, 0.25, 0.1863], ["Ge", 0.75, 0.0, 0.1863], ["Ge", 0.5, 0.75, 0.1863], ["Ge", 0.75, 0.5, 0.1863], ["Ge", 0.125, 0.125, 0.1397], ["Ge", 0.375, 0.375, 0.1397], ["Ge", 0.125, 0.625, 0.1397], ["Ge", 0.375, 0.875, 0.1397], ["Ge", 0.625, 0.125, 0.1397], ["Ge", 0.875, 0.375, 0.1397], ["Ge", 0.625, 0.625, 0.1397], ["Ge", 0.875, 0.875, 0.1397], ["Ge", 0.0015, 0.997, 0.091], ["Ge", 0.2487, 0.2567, 0.0927], ["Ge", 0.9985, 0.5013, 0.092], ["Ge", 0.2492, 0.7483, 0.0885], ["Ge", 0.5014, 0.9964, 0.0957], ["Ge", 0.7556, 0.2477, 0.0899], ["Ge", 0.4959, 0.4981, 0.089], ["Ge", 0.7528, 0.7502, 0.0929], ["Ge", 0.1223, 0.3814, 0.0441], ["Ge", 0.3815, 0.1253, 0.0525], ["Ge", 0.1101, 0.8627, 0.0409], ["Ge", 0.3649, 0.6143, 0.0374], ["Ge", 0.6289, 0.3732, 0.0432], ["Ge", 0.8773, 0.1169, 0.0409], ["Ge", 0.6199, 0.87, 0.049], ["Ge", 0.8756, 0.6272, 0.0453], ["Ge", 0.017, 0.2408, 0.9963], ["Ge", 0.2376, 0.0196, 0.0071], ["Ge", 0.9842, 0.729, 0.9834], ["Ge", 0.2158, 0.5045, 0.9845], ["Ge", 0.5233, 0.2217, 0.0013], ["Ge", 0.7271, 0.9978, 0.998], ["Ge", 0.5131, 0.7379, 0.9994], ["Ge", 0.7334, 0.5227, 0.9983], ["Hf", 0.8431, 0.7526, 0.7285], ["O", 0.2459, 0.874, 0.8965], ["O", 0.3666, 0.1095, 0.8853], ["O", 0.4755, 0.7185, 0.6905], ["O", 0.3698, 0.4289, 0.8643], ["Hf", 0.1745, 0.4034, 0.5409], ["O", 0.5451, 0.8048, 0.7804], ["O", 0.0527, 0.8326, 0.9439], ["Hf", 0.4396, 0.9106, 0.5657], ["O", 0.8632, 0.7325, 0.9441], ["Hf", 0.4103, 0.927, 0.9063], ["O", 0.3507, 0.2615, 0.6595], ["Hf", 0.9024, 0.8924, 0.9059], ["O", 0.1069, 0.8622, 0.7766], ["O", 0.9735, 0.3661, 0.7656], ["O", 0.5731, 0.9943, 0.8813], ["O", 0.7371, 0.6449, 0.7787], ["O", 0.0719, 0.5492, 0.8892], ["O", 0.2806, 0.3477, 0.4925], ["O", 0.2101, 0.7297, 0.65], ["Hf", 0.9134, 0.8394, 0.5404], ["O", 0.2981, 0.3209, 0.5807], ["Hf", 0.8437, 0.3309, 0.8204], ["Hf", 0.6318, 0.8771, 0.8356], ["O", 0.0058, 0.3506, 0.8581], ["O", 0.1796, 0.7398, 0.5185], ["O", 0.2216, 0.4005, 0.94], ["O", 0.5655, 0.0028, 0.5225], ["O", 0.17, 0.081, 0.8072], ["O", 0.533, 0.9445, 0.7025], ["O", 0.7914, 0.4967, 0.9461], ["O", 0.5723, 0.5401, 0.895], ["O", 0.3771, 0.3159, 0.7413], ["O", 0.3534, 0.7668, 0.5797], ["O", 0.0538, 0.392, 0.665], ["Hf", 0.9192, 0.3321, 0.6188], ["O", 0.3302, 0.0302, 0.9593], ["O", 0.6867, 0.6937, 0.7013], ["Hf", 0.5651, 0.6374, 0.7532], ["O", 0.0667, 0.5017, 0.505], ["O", 0.7751, 0.2066, 0.7722], ["O", 0.8106, 0.19, 0.6119], ["O", 0.9936, 0.8255, 0.6998], ["O", 0.301, 0.7526, 0.7493], ["O", 0.6318, 0.1186, 0.9749], ["O", 0.8806, 0.5867, 0.6906], ["Hf", 0.2882, 0.2002, 0.9355], ["O", 0.6293, 0.6404, 0.9789], ["O", 0.613, 0.4864, 0.7167], ["O", 0.7824, 0.8738, 0.6742], ["O", 0.5905, 0.3976, 0.6409], ["Hf", 0.9897, 0.1755, 0.8889], ["O", 0.9716, 0.6446, 0.7707], ["O", 0.8109, 0.2377, 0.8765], ["O", 0.0666, 0.3212, 0.5829], ["O", 0.7374, 0.9342, 0.945], ["O", 0.3443, 0.9502, 0.8184], ["Hf", 0.4616, 0.3994, 0.694], ["O", 0.9821, 0.7729, 0.8608], ["O", 0.387, 0.8808, 0.4946], ["O", 0.8308, 0.9465, 0.5831], ["O", 0.4894, 0.789, 0.8675], ["Hf", 0.7075, 0.1038, 0.9061], ["O", 0.9494, 0.1656, 0.8215], ["O", 0.5863, 0.4763, 0.5313], ["O", 0.4246, 0.2818, 0.963], ["O", 0.4863, 0.5588, 0.8105], ["O", 0.6636, 0.354, 0.8152], ["Hf", 0.7223, 0.5719, 0.5595], ["Hf", 0.102, 0.9792, 0.7187], ["Hf", 0.1638, 0.9174, 0.837], ["O", 0.9716, 0.0634, 0.7504], ["Hf", 0.8583, 0.6644, 0.8272], ["O", 0.9788, 0.2981, 0.9447], ["O", 0.6697, 0.6392, 0.6156], ["O", 0.1566, 0.5718, 0.7226], ["Hf", 0.7197, 0.5291, 0.6657], ["O", 0.4649, 0.2712, 0.818], ["O", 0.8203, 0.4593, 0.595], ["Hf", 0.1738, 0.4146, 0.8699], ["Mg", 0.9253, 0.4494, 0.9083], ["O", 0.8393, 0.5048, 0.8504], ["O", 0.1558, 0.1701, 0.7215], ["O", 0.4315, 0.0978, 0.7647], ["O", 0.8022, 0.8665, 0.4897], ["O", 0.8186, 0.8644, 0.7789], ["O", 0.8682, 0.3742, 0.4871], ["O", 0.2084, 0.5194, 0.8094], ["O", 0.8873, 0.0759, 0.9288], ["Hf", 0.3355, 0.1367, 0.8212], ["Hf", 0.0802, 0.2138, 0.7762], ["O", 0.5867, 0.9087, 0.6038], ["O", 0.3379, 0.4944, 0.6585], ["Hf", 0.1459, 0.7086, 0.9033], ["Hf", 0.1535, 0.6856, 0.7794], ["Hf", 0.4332, 0.6225, 0.8715], ["O", 0.5828, 0.2353, 0.7089], ["O", 0.1324, 0.1486, 0.4815], ["Hf", 0.4125, 0.9136, 0.7511], ["O", 0.2263, 0.2947, 0.808], ["Hf", 0.3547, 0.4295, 0.7922], ["Hf", 0.1912, 0.7096, 0.5862], ["O", 0.8086, 0.3604, 0.673], ["O", 0.2052, 0.7321, 0.8388], ["Mg", 0.3268, 0.1572, 0.7126], ["O", 0.6457, 0.0359, 0.7943], ["O", 0.3544, 0.0404, 0.584], ["O", 0.7378, 0.7528, 0.8657], ["O", 0.85, 0.6747, 0.5404], ["Hf", 0.6977, 0.0696, 0.5679], ["O", 0.6513, 0.6531, 0.4915], ["O", 0.5825, 0.1613, 0.6048], ["O", 0.1091, 0.6237, 0.9698], ["O", 0.169, 0.2305, 0.8892], ["O", 0.3012, 0.6307, 0.9137], ["Hf", 0.9396, 0.8964, 0.6417], ["Hf", 0.004, 0.4888, 0.7189], ["Hf", 0.5944, 0.2006, 0.7746], ["O", 0.4664, 0.8256, 0.9559], ["Hf", 0.5531, 0.3741, 0.8665], ["Hf", 0.834, 0.0428, 0.7926], ["O", 0.4045, 0.5342, 0.7371], ["Hf", 0.6057, 0.8312, 0.6641], ["O", 0.0398, 0.0219, 0.6582], ["O", 0.1931, 0.53, 0.5872], ["O", 0.0245, 0.7995, 0.5942], ["O", 0.2803, 0.9775, 0.7136], ["Hf", 0.3101, 0.6543, 0.6928], ["Mg", 0.7128, 0.6433, 0.9191], ["Hf", 0.6718, 0.2503, 0.6529], ["O", 0.7435, 0.1746, 0.5192], ["O", 0.0388, 0.9988, 0.8755], ["O", 0.7923, 0.9843, 0.8571], ["O", 0.0196, 0.9562, 0.5135], ["O", 0.1513, 0.148, 0.981], ["Hf", 0.2247, 0.3767, 0.6351], ["O", 0.5955, 0.2419, 0.9012], ["Mg", 0.4036, 0.1933, 0.601]]}, "structure_after_r2scan": {"lattice_angstrom": [[11.361, 0.0, 0.0], [0.0, 11.361, 0.0], [0.0, 0.0, 30.498]], "sites_fractional": [["Ge", 0.0401, 0.0241, 0.4637], ["Ge", 0.2273, 0.2423, 0.455], ["Ge", 0.9735, 0.4675, 0.4615], ["Ge", 0.2661, 0.7757, 0.4734], ["Ge", 0.4945, 0.979, 0.4691], ["Ge", 0.7719, 0.2545, 0.4703], ["Ge", 0.5506, 0.5235, 0.477], ["Ge", 0.7371, 0.7515, 0.4592], ["Ge", 0.1106, 0.3704, 0.4104], ["Ge", 0.3836, 0.126, 0.4226], ["Ge", 0.1419, 0.8802, 0.4187], ["Ge", 0.3792, 0.6207, 0.4314], ["Ge", 0.6329, 0.3749, 0.4245], ["Ge", 0.8784, 0.1178, 0.4222], ["Ge", 0.6145, 0.8718, 0.4146], ["Ge", 0.8785, 0.6275, 0.4205], ["Ge", 0.9892, 0.24, 0.3693], ["Ge", 0.2603, 0.005, 0.372], ["Ge", 0.0059, 0.7532, 0.3741], ["Ge", 0.2521, 0.5032, 0.3751], ["Ge", 0.5047, 0.2542, 0.3748], ["Ge", 0.7491, 0.0002, 0.3733], ["Ge", 0.4885, 0.7406, 0.3733], ["Ge", 0.7526, 0.5008, 0.3737], ["Ge", 0.125, 0.125, 0.3259], ["Ge", 0.375, 0.375, 0.3259], ["Ge", 0.125, 0.625, 0.3259], ["Ge", 0.375, 0.875, 0.3259], ["Ge", 0.625, 0.125, 0.3259], ["Ge", 0.875, 0.375, 0.3259], ["Ge", 0.625, 0.625, 0.3259], ["Ge", 0.875, 0.875, 0.3259], ["Ge", 0.0, 0.0, 0.2794], ["Ge", 0.25, 0.25, 0.2794], ["Ge", 0.0, 0.5, 0.2794], ["Ge", 0.25, 0.75, 0.2794], ["Ge", 0.5, 0.0, 0.2794], ["Ge", 0.75, 0.25, 0.2794], ["Ge", 0.5, 0.5, 0.2794], ["Ge", 0.75, 0.75, 0.2794], ["Ge", 0.125, 0.375, 0.2328], ["Ge", 0.375, 0.125, 0.2328], ["Ge", 0.125, 0.875, 0.2328], ["Ge", 0.375, 0.625, 0.2328], ["Ge", 0.625, 0.375, 0.2328], ["Ge", 0.875, 0.125, 0.2328], ["Ge", 0.625, 0.875, 0.2328], ["Ge", 0.875, 0.625, 0.2328], ["Ge", 0.0, 0.25, 0.1863], ["Ge", 0.25, 0.0, 0.1863], ["Ge", 0.0, 0.75, 0.1863], ["Ge", 0.25, 0.5, 0.1863], ["Ge", 0.5, 0.25, 0.1863], ["Ge", 0.75, 0.0, 0.1863], ["Ge", 0.5, 0.75, 0.1863], ["Ge", 0.75, 0.5, 0.1863], ["Ge", 0.125, 0.125, 0.1397], ["Ge", 0.375, 0.375, 0.1397], ["Ge", 0.125, 0.625, 0.1397], ["Ge", 0.375, 0.875, 0.1397], ["Ge", 0.625, 0.125, 0.1397], ["Ge", 0.875, 0.375, 0.1397], ["Ge", 0.625, 0.625, 0.1397], ["Ge", 0.875, 0.875, 0.1397], ["Ge", 0.9999, 0.9983, 0.0916], ["Ge", 0.2482, 0.2574, 0.0933], ["Ge", 0.9981, 0.5017, 0.0929], ["Ge", 0.2475, 0.7487, 0.0891], ["Ge", 0.5003, 0.9975, 0.0964], ["Ge", 0.7539, 0.2488, 0.0907], ["Ge", 0.4943, 0.499, 0.0897], ["Ge", 0.7516, 0.7511, 0.0937], ["Ge", 0.1218, 0.382, 0.0447], ["Ge", 0.3794, 0.1253, 0.0531], ["Ge", 0.1081, 0.8638, 0.0417], ["Ge", 0.363, 0.6153, 0.0379], ["Ge", 0.6261, 0.374, 0.044], ["Ge", 0.8743, 0.1174, 0.0415], ["Ge", 0.6183, 0.8711, 0.0498], ["Ge", 0.874, 0.6274, 0.0465], ["Ge", 0.0149, 0.2411, 0.9986], ["Ge", 0.2345, 0.0206, 0.0091], ["Ge", 0.9824, 0.7326, 0.9868], ["Ge", 0.2125, 0.506, 0.9853], ["Ge", 0.5188, 0.2234, 0.0028], ["Ge", 0.7226, 0.0002, 0.9995], ["Ge", 0.5102, 0.7401, 0.0014], ["Ge", 0.7305, 0.5253, 0.0002], ["Hf", 0.8336, 0.7523, 0.7292], ["O", 0.2405, 0.8724, 0.8978], ["O", 0.3609, 0.1092, 0.8866], ["O", 0.4666, 0.717, 0.6916], ["O", 0.362, 0.4284, 0.8661], ["Hf", 0.1685, 0.4053, 0.5422], ["O", 0.5363, 0.8031, 0.7823], ["O", 0.0487, 0.8324, 0.9455], ["Hf", 0.4328, 0.9133, 0.5661], ["O", 0.8578, 0.7367, 0.9488], ["Hf", 0.4043, 0.9264, 0.9074], ["O", 0.3426, 0.2605, 0.6607], ["Hf", 0.8964, 0.8902, 0.9079], ["O", 0.0998, 0.8604, 0.7785], ["O", 0.9674, 0.3651, 0.7678], ["O", 0.5673, 0.9925, 0.8832], ["O", 0.7278, 0.6438, 0.7803], ["O", 0.0667, 0.547, 0.8918], ["O", 0.2719, 0.346, 0.4941], ["O", 0.2018, 0.7276, 0.6514], ["Hf", 0.904, 0.8399, 0.5413], ["O", 0.2921, 0.3225, 0.582], ["Hf", 0.8385, 0.3294, 0.8221], ["Hf", 0.6251, 0.8755, 0.8371], ["O", 0.9983, 0.3489, 0.8608], ["O", 0.1835, 0.736, 0.5189], ["O", 0.2176, 0.3989, 0.942], ["O", 0.5592, 0.0052, 0.5227], ["O", 0.1642, 0.0797, 0.8092], ["O", 0.5272, 0.9419, 0.7042], ["O", 0.7866, 0.4985, 0.9477], ["O", 0.5644, 0.5397, 0.8973], ["O", 0.3682, 0.314, 0.7426], ["O", 0.3474, 0.7718, 0.583], ["O", 0.0448, 0.3935, 0.6675], ["Hf", 0.9116, 0.3327, 0.6208], ["O", 0.3235, 0.0288, 0.9604], ["O", 0.6771, 0.6931, 0.7026], ["Hf", 0.5566, 0.6363, 0.7547], ["O", 0.0571, 0.5017, 0.5074], ["O", 0.7689, 0.2038, 0.774], ["O", 0.8036, 0.1909, 0.613], ["O", 0.9852, 0.8237, 0.701], ["O", 0.2937, 0.7507, 0.7511], ["O", 0.6289, 0.1219, 0.9768], ["O", 0.8707, 0.5856, 0.6933], ["Hf", 0.2838, 0.1996, 0.9371], ["O", 0.6258, 0.6414, 0.9813], ["O", 0.6045, 0.4863, 0.718], ["O", 0.7745, 0.8708, 0.6751], ["O", 0.5814, 0.3966, 0.6423], ["Hf", 0.9842, 0.1733, 0.8908], ["O", 0.9643, 0.6439, 0.7727], ["O", 0.806, 0.236, 0.8783], ["O", 0.062, 0.3249, 0.586], ["O", 0.7304, 0.9354, 0.9469], ["O", 0.3396, 0.9495, 0.8204], ["Hf", 0.4525, 0.398, 0.6953], ["O", 0.974, 0.7696, 0.8634], ["O", 0.3838, 0.8799, 0.495], ["O", 0.8246, 0.9489, 0.5843], ["O", 0.4828, 0.7868, 0.8692], ["Hf", 0.7015, 0.1031, 0.9075], ["O", 0.9435, 0.1637, 0.8233], ["O", 0.5798, 0.4747, 0.5308], ["O", 0.4215, 0.2813, 0.9638], ["O", 0.4795, 0.5561, 0.8127], ["O", 0.6584, 0.3518, 0.8168], ["Hf", 0.7149, 0.5706, 0.5601], ["Hf", 0.0936, 0.9766, 0.7201], ["Hf", 0.1585, 0.9164, 0.8385], ["O", 0.965, 0.0604, 0.7527], ["Hf", 0.85, 0.6634, 0.8283], ["O", 0.9741, 0.2959, 0.9471], ["O", 0.6611, 0.6379, 0.6164], ["O", 0.1489, 0.5705, 0.7249], ["Hf", 0.7107, 0.5286, 0.6669], ["O", 0.4583, 0.2718, 0.8191], ["O", 0.8123, 0.4584, 0.5962], ["Hf", 0.1668, 0.4129, 0.8716], ["Mg", 0.92, 0.4483, 0.9103], ["O", 0.8334, 0.5042, 0.8518], ["O", 0.1478, 0.1667, 0.7232], ["O", 0.4252, 0.0967, 0.766], ["O", 0.787, 0.8664, 0.4928], ["O", 0.8089, 0.8617, 0.781], ["O", 0.8629, 0.3757, 0.4872], ["O", 0.2013, 0.5178, 0.8114], ["O", 0.8821, 0.0744, 0.931], ["Hf", 0.3299, 0.1363, 0.8225], ["Hf", 0.0733, 0.2113, 0.7779], ["O", 0.5791, 0.9107, 0.6048], ["O", 0.3275, 0.4925, 0.661], ["Hf", 0.1395, 0.7074, 0.9055], ["Hf", 0.1468, 0.6843, 0.7813], ["Hf", 0.4253, 0.6205, 0.8736], ["O", 0.5768, 0.2349, 0.7104], ["O", 0.1274, 0.1452, 0.4827], ["Hf", 0.4056, 0.9125, 0.7526], ["O", 0.219, 0.2931, 0.8098], ["Hf", 0.3468, 0.4282, 0.7935], ["Hf", 0.1857, 0.7113, 0.5871], ["O", 0.7994, 0.3608, 0.6741], ["O", 0.198, 0.7297, 0.8409], ["Mg", 0.3189, 0.1556, 0.7135], ["O", 0.6379, 0.0351, 0.7968], ["O", 0.3468, 0.042, 0.5847], ["O", 0.7321, 0.7528, 0.8681], ["O", 0.8425, 0.6742, 0.5424], ["Hf", 0.6914, 0.0719, 0.568], ["O", 0.6471, 0.651, 0.4914], ["O", 0.5756, 0.163, 0.605], ["O", 0.1052, 0.6237, 0.9724], ["O", 0.1628, 0.2289, 0.8916], ["O", 0.2951, 0.629, 0.917], ["Hf", 0.9324, 0.8947, 0.6424], ["Hf", 0.9958, 0.4892, 0.7214], ["Hf", 0.5887, 0.1996, 0.776], ["O", 0.4616, 0.8254, 0.9574], ["Hf", 0.5463, 0.3742, 0.8674], ["Hf", 0.8271, 0.0409, 0.7947], ["O", 0.3969, 0.5328, 0.739], ["Hf", 0.5968, 0.8297, 0.6646], ["O", 0.031, 0.0201, 0.6598], ["O", 0.19, 0.5325, 0.5882], ["O", 0.0187, 0.8007, 0.5946], ["O", 0.2725, 0.9751, 0.7157], ["Hf", 0.3018, 0.6526, 0.6941], ["Mg", 0.7064, 0.6443, 0.9213], ["Hf", 0.6638, 0.2498, 0.6537], ["O", 0.7384, 0.1767, 0.5194], ["O", 0.0323, 0.9964, 0.8768], ["O", 0.7859, 0.9832, 0.8589], ["O", 0.0137, 0.9474, 0.5119], ["O", 0.148, 0.1479, 0.9835], ["Hf", 0.2158, 0.3754, 0.6359], ["O", 0.5899, 0.2414, 0.9015], ["Mg", 0.3969, 0.1948, 0.6013]]}, "definitions": "The barrier for holes is the channel's valence edge less the insulator's, and that for electrons is the insulator's conduction edge less the channel's. By our own rule, the glass's valence edge passes over one filled level for every 20 anions, which in oxides usually puts it 0.2 to 0.7 eV under the highest, and with nitrogen can put it further. Its conduction edge passes over up to as many empty levels that are spread over fewer than ten atoms.", "run_times": ["r²SCAN and HSE06 on the channel's crystal in our DFT code (8 atoms): 44 s on 16 vCPUs (Intel Xeon).", "melt, quench and vibrations of the glass with PET-MAD, 6 runs (104 atoms): 1,799 to 2,653 s each on 4 vCPUs (AMD EPYC).", "r²SCAN relaxation of the glass in our DFT code, 6 runs (104 atoms): 200 to 712 s each on 16 vCPUs (AMD EPYC).", "levels of the glass in our DFT code, once with HSE06 and twice with dielectric-dependent PBE0, 6 runs (104 atoms): 451 to 629 s each on 16 vCPUs (AMD EPYC).", "melt and quench of the insulator on the channel with PET-MAD, 10 runs (226 atoms): 525 to 1,452 s each on 16 vCPUs (AMD EPYC, Intel Xeon).", "r²SCAN relaxation of the stack in our DFT code, 10 runs (226 atoms): 323 to 952 s each on 16 vCPUs (Intel Xeon)."]}